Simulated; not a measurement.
{"formula": "InZrBr5", "space_group": "C2/c", "property": "relaxed structure and formation energy", "method": {"name": "r²SCAN+rVV10", "program": "dft"}, "notes": ["A learned potential took the relaxation's first steps, and DFT finished it. No distortion of lower symmetry was looked for, except any that an order of spins or orbitals brings, so the crystal may be unstable against one.", "The hull is built from a list of measured and predicted phases of these elements, in the same method. Most of those were relaxed by a learned potential and then loosely by DFT, which in a few left the potential's cell as it was.", "In our tests the cohesive energies of 22 transition metals missed by 0.4 eV per atom on average, and a compound carries its elements' errors in proportion.", "A label such as Br1 counts that element's sites, in the structure's order.", "Our list of phases has no other structure of this formula, so none was compared.", "The gap of a halide in r²SCAN+rVV10 is typically 25 to 35% too narrow, by our tests."], "caution": "Some of these results are doubtful; see the notes after them.", "values": {"formation_energy_eV_per_atom": -1.281, "energy_above_hull_meV_per_atom": 84, "cohesive_energy_eV_per_atom": 3.57, "band_gap_eV": 1.86, "gap_is_direct": false, "least_direct_gap_eV": 2.01, "density_g_per_cm3": 4.46, "volume_Å3_per_atom": 32.22, "magnetic_order": "none", "dimensions_of_bonding": 3, "is_polar": false, "nearest_neighbours_Å": {"Zr–Br": 2.56, "In–Br": 3.19}, "neighbours": {"In": "7 Br at 3.19 to 3.63 Å [3 more Br at 4.08 to 4.13 Å]", "Zr": "6 Br (2 at 2.56, 2 at 2.60 and 2 at 2.75 Å) [ZrBr₆ octahedron]", "Br1": "2 Zr at 2.75 Å (163° apart) and 1 In at 3.28 Å", "Br2": "1 Zr at 2.60 Å and 2 In at 3.19 and 3.54 Å", "Br3": "1 Zr at 2.56 Å and 1 In at 3.63 Å (Zr–Br–In 128°)"}, "lowest_mixture_of_other_formulas": [{"formula": "In2ZrBr6", "space_group": "P2_1/c", "share_of_atoms": 0.643, "formation_energy_eV_per_atom": -1.244, "structure_is_from": "OQMD"}, {"formula": "ZrBr4", "space_group": "P2/c", "share_of_atoms": 0.357, "formation_energy_eV_per_atom": -1.583, "structure_is_by_analogy": true}], "energy_above_that_mixture_meV_per_atom": 84}, "structure": {"cell": {"a": 12.239, "b": 7.412, "c": 10.896, "beta": 114.12}, "sites": [["In", "4e", 0, 0.4967, 0.25], ["Zr", "4a", 0, 0, 0], ["Br", "4e", 0, 0.0539, 0.25], ["Br", "8f", 0.1169, 0.3019, 1.0328], ["Br", "8f", 0.196, 0.1753, 0.6168]], "relaxed_in": "r²SCAN+rVV10", "before_relaxation": {"source": "a calculated one from the Alexandria database", "space_group": "C2/c", "cell": {"a": 12.435, "b": 8.837, "c": 10.561, "beta": 113.23}, "sites": [["In", "4e", 0, 0.4751, 0.25], ["Zr", "4a", 0, 0, 0], ["Br", "4e", 0, 0.0869, 0.25], ["Br", "8f", 0.0807, 0.2728, 0.9889], ["Br", "8f", 0.212, 0.1011, 0.6225]]}}, "notes_on_the_results": {"notes": ["The crystal's relaxation moved far from the starting structure.", "Through its 7 Br, In shares edges with 2 In and 2 Zr, and corners with 4 Zr. Through its 6 Br, Zr shares edges with 2 In, and corners with 4 In and 2 Zr (Zr–Br–Zr 163°).", "The formation energy is relative to fcc In, ω-Zr (lower in r²SCAN+rVV10 than its usual form) and solid Br₂.", "No moments survive from a start with parallel spins.", "The band gap is indirect, from a point near k = (0.54, 0, −0.66) to Γ. The least direct gap lies at Γ. Here k is in the reciprocal axes of the conventional cell."], "on_the_method": {"known_error": "On compounds with a large volume per atom in our tests, it missed measured formation enthalpies by 0.06 eV per atom and volumes by 1.7% on average. Its competing phases and elements may have used any of our builds. Put on one zero, their energies agreed within 0.13 meV per atom in nine of ten, but about one magnetic run in fifty ended in another state."}}, "run_times": {"relaxation_and_ground_state": ["The learned potential PET-MAD, first guess at the structure, which DFT may not use (14 atoms): 13 s on 4 vCPUs (Intel Xeon).", "r²SCAN+rVV10 single point (14 atoms, 18 k-points, spin-polarised): 17 s on 4 vCPUs (Intel Xeon).", "r²SCAN+rVV10 relaxation, 3 runs (14 atoms): from 6 s (96 k-points, 2 steps) to 16 s (18 k-points, 11 steps) on 16 vCPUs, summing to 31 s.", "r²SCAN+rVV10 single point with band energies, 3 runs (14 atoms, 24 k-points): from 3 s (bands at 15 k-points) to 7 s (bands at 25 k-points) on 16 vCPUs, summing to 14 s.", "Together these used 14 vCPU-minutes."]}}